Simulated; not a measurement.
{"formula": "Yb2GaAsO6", "space_group": "C2/m", "property": "relaxed structure and formation energy", "method": {"name": "r²SCAN", "program": "dft", "known_error": "On oxides and halides in our tests, it missed measured formation enthalpies by 0.07 eV per atom and volumes by 1% on average. Its competing phases and elements may have used any of our builds. Put on one zero, their energies agreed within 0.13 meV per atom in nine of ten, but about one magnetic run in fifty ended in another state."}, "notes": ["A learned potential took the relaxation's first steps, and DFT finished it. No distortion of lower symmetry was looked for, except any that an order of spins or orbitals brings, so the crystal may be unstable against one.", "The values with spin–orbit coupling rest on a further run, with no atom moved and the spins started along c. All the others leave it out.", "The hull is built from a list of measured and predicted phases of these elements, in the same method. Most of those were relaxed by a learned potential and then loosely by DFT, which in a few left the potential's cell as it was.", "A label such as O1 counts that element's sites, in the structure's order.", "Our list of phases has no other structure of this formula, so none was compared.", "r²SCAN binds trivalent Yb too weakly, by about 0.6 eV for each Yb atom beyond its usual error, and divalent YbCl₂ by 0.4, in our tests against measurement. It also puts Yb's filled 4f levels too high, which narrows the gap of a compound of divalent Yb or closes it.", "r²SCAN can give a metal moments that are too large, or that the real one lacks, and can choose the wrong order."], "caution": "Some of these results are doubtful; see the notes after them.", "values": {"formation_energy_eV_per_atom": -2.371, "energy_above_hull_meV_per_atom": 248, "cohesive_energy_eV_per_atom": 5.05, "band_gap_eV": 0.0, "states_at_fermi_level_per_eV_per_atom": 1.06, "unenhanced_sommerfeld_coefficient_mJ_per_K2_per_mol_of_atoms": 2.49, "density_g_per_cm3": 8.74, "volume_Å3_per_atom": 11.14, "magnetic_order": "antiferromagnetic", "kind_of_order_is_decided_in_this_method": true, "net_moment_μB_per_formula_unit": 0.0, "formation_energy_with_spin_orbit_eV_per_atom": -2.376, "band_gap_with_spin_orbit_eV": 0.0, "states_at_fermi_level_with_spin_orbit_per_eV_per_atom": 1.19, "dimensions_of_bonding": 3, "is_polar": false, "nearest_neighbours_Å": {"As–O": 1.92, "Ga–O": 1.98, "Yb–O": 2.3}, "neighbours": {"Yb": "12 O (5 at 2.30 to 2.39 and 7 at 2.75 to 3.12 Å) [distorted YbO₁₂ cuboctahedron]", "Ga": "6 O (4 at 1.98 and 2 at 2.02 Å) [GaO₆ octahedron, angles 87 to 93°]", "As": "6 O (4 at 1.92 and 2 at 1.93 Å) [AsO₆ octahedron]", "O1": "1 As at 1.93 Å, 1 Ga at 2.02 Å (As–O–Ga 151°) and 3 Yb (1 at 2.30 and 2 at 2.75 Å)", "O2": "1 As at 1.92 Å, 1 Ga at 1.98 Å (As–O–Ga 156°) and 4 Yb (2 at 2.38 to 2.39 and 2 at 3.02 to 3.05 Å)"}, "shortest_distances_of_other_pairs_Å": {"Yb–As": 3.24, "Yb–Ga": 3.25, "Yb–Yb": 3.69}, "lowest_mixture_of_other_formulas": [{"formula": "Yb3Ga5O12", "space_group": "Ia-3d", "share_of_atoms": 0.4, "formation_energy_eV_per_atom": -2.653, "structure_is_from": "the Materials Project"}, {"formula": "YbAsO4", "space_group": "I4_1/amd", "share_of_atoms": 0.36, "formation_energy_eV_per_atom": -2.401, "structure_is_from": "the Materials Project"}, {"formula": "Yb2O3", "space_group": "Ia-3", "share_of_atoms": 0.2, "formation_energy_eV_per_atom": -3.469, "structure_is_from": "the Materials Project"}, {"formula": "As", "share_of_atoms": 0.04}], "energy_above_that_mixture_meV_per_atom": 248}, "structure": {"cell": {"a": 9.35, "b": 5.38, "c": 5.421, "beta": 125.18}, "sites": [["Yb", "4i", 0.2496, 0, 0.7332], ["Ga", "2a", 0, 0, 0], ["As", "2d", 0, 0.5, 0.5], ["O", "4i", 0.2557, 0, 0.1634], ["O", "8j", 0.0522, 0.2523, 0.3074]], "relaxed_in": "r²SCAN", "before_relaxation": {"source": "a calculated one from the Alexandria database", "space_group": "I4/m", "cell": {"a": 5.234, "c": 7.709}, "sites": [["Yb", "4d", 0, 0.5, 0.25], ["Ga", "2a", 0, 0, 0], ["As", "2b", 0, 0, 0.5], ["O", "4e", 0, 0, 0.2592], ["O", "8h", 0.1981, 0.3176, 0]]}}, "notes_on_the_results": {"notes": ["The states at the Fermi level are averaged over about 0.1 eV. Its bands overlap so little that this average may be what gives it most of them, so they and the Sommerfeld coefficient are only rough.", "The crystal's relaxation began in space group I4/m with 10 atoms in the primitive cell, and didn't keep that symmetry.", "Through its 12 O, Yb shares faces with 6 Yb, 4 Ga and 4 As, and corners with 12 Yb. Through its 6 O, Ga shares faces with 8 Yb, and corners with 6 As. Through its 6 O, As shares faces with 8 Yb, and corners with 6 Ga.", "The formation energy is relative to fcc Yb, α-Ga, black As (not its usual form) and O₂ molecules.", "Any gap is under 0.05 eV, as the valence and conduction bands touch or nearly do.", "With an open 4f shell on Yb, the crystal may really have a gap: in our tests r²SCAN left none in NaYbS₂, to which HSE06 gave 2.2 eV.", "Spin–orbit coupling takes its largest spin moment from 0.35 to 0.22 μB."]}, "run_times": {"relaxation_and_ground_state": ["The learned potential PET-MAD, first guess at the structure, which DFT may not use (10 atoms): 11 s on 4 vCPUs (Intel Xeon).", "r²SCAN single point, 7 runs (spin-polarised): from 16 s (10 atoms, 75 k-points) to 69 s (10 atoms, 6×6×6 k-mesh, light settings) on 4 vCPUs (AMD EPYC), summing to 3.5 min.", "r²SCAN single point, 2 runs (10 atoms, spin-polarised): 41 s (10×10×10 k-mesh) and 42 s (800 k-points) on 16 vCPUs.", "r²SCAN relaxation (10 atoms, 7×7×7 k-mesh, spin-polarised, 6 steps): 75 s on 16 vCPUs (AMD EPYC).", "r²SCAN single point, 5 runs (10 atoms, light settings): from 6 s (6×6×6 k-mesh) to 14 s (5×5×5 k-mesh, spin-polarised) on 4 vCPUs (AMD EPYC), summing to 53 s.", "r²SCAN single point, 12 runs (spin-polarised): from 9 s (20 atoms, 108 k-points, light settings) to 1.7 min (20 atoms, 500 k-points) on 16 vCPUs, summing to 6.9 min.", "r²SCAN relaxation, 4 runs (20 atoms, 500 k-points, spin-polarised): from 43 s (5 steps) to 3.6 min (4 steps) on 16 vCPUs, summing to 10 min.", "r²SCAN single point with band energies (10 atoms, 9×9×9 k-mesh, bands at 868 k-points, spin-polarised): 83 s on 16 vCPUs (AMD EPYC).", "r²SCAN single point with density of states (10 atoms, 6×6×6 k-mesh, 12×12×12 k-mesh for the density of states, spin-polarised): 40 s on 16 vCPUs (AMD EPYC).", "r²SCAN+SOC single point with density of states (10 atoms, 6×6×6 k-mesh, 12×12×12 k-mesh for the density of states): 4.6 min on 16 vCPUs (AMD EPYC).", "Together these used 7.3 vCPU-hours."]}}